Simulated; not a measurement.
{"formula": "CsAu(SeO4)2", "space_group": "C2/m", "property": "electric field gradients and quadrupole couplings", "method": {"name": "r²SCAN", "program": "dft", "known_error": "These runs use's own PAW data, which differ from the ground state's."}, "notes": ["The gradients are for atoms at rest. Vzz is the tensor's principal value of largest size. A coupling is the size of eQVzz/h, for the isotope's tabulated quadrupole moment Q (Stone, IAEA, INDC(NDS)-0833, 2021). A site's number counts its element's sites in the structure's order.", "Spin–orbit coupling is left out, which can move the gradients at and beside Au. In our tests it moved some heavy elements' by next to nothing, and Bi's in Bi₂Se₃ by over half.", "The remaining notes are on the crystal's structure and ground state.", "In our tests on compounds of Rh, Ir, Pd, Pt or Au with oxygen or a halogen, the gap in r²SCAN was typically 30 to 50% narrower than HSE06's, which may itself be too wide."], "caution": "Some of these results are doubtful; see the notes after them.", "structure": {"cell": {"a": 10.831, "b": 5.298, "c": 7.909, "beta": 115.32}, "sites": [["Cs", "2a", 0, 0, 0], ["Au", "2d", 0, 0.5, 0.5], ["Se", "4i", 0.1949, 0, 0.6446], ["O", "4i", 0.1758, 0, 0.4314], ["O", "4i", 0.3467, 0, 0.8111], ["O", "8j", 0.1124, 0.2482, 0.6918]], "relaxed_in": "r²SCAN", "starting_structure": "a calculated one, made by putting other elements into a structure from the Materials Project or the Crystallography Open Database and relaxing it with the learned potential PET-OMat"}, "values": {"sites": {"Cs": {"Vzz_1e21_V_per_m2": 9.45, "asymmetry": 0.01, "isotope": "133Cs", "quadrupole_coupling_size_MHz": 0.784, "highest_NQR_line_MHz": 0.168}, "Au": {"Vzz_1e21_V_per_m2": -5.02, "asymmetry": 0.03, "Vzz_axis": "at 66° to its shortest bond (to O)", "isotope": "197Au", "quadrupole_coupling_size_MHz": 66.4, "highest_NQR_line_MHz": 33.2}, "Se": {"Vzz_1e21_V_per_m2": -12.1, "asymmetry": 0.47}, "O1": {"Vzz_1e21_V_per_m2": 18.1, "asymmetry": 0.05, "isotope": "17O", "quadrupole_coupling_size_MHz": 11.2, "highest_NQR_line_MHz": 3.36}, "O2": {"Vzz_1e21_V_per_m2": 18.0, "asymmetry": 0.05, "isotope": "17O", "quadrupole_coupling_size_MHz": 11.2, "highest_NQR_line_MHz": 3.35}, "O3": {"Vzz_1e21_V_per_m2": 16.5, "asymmetry": 0.95, "isotope": "17O", "quadrupole_coupling_size_MHz": 10.2, "highest_NQR_line_MHz": 2.73}}}, "ground_state": {"method": "r²SCAN", "program": "dft", "energy_above_hull_meV_per_atom": 0, "magnetic_order": "none"}, "notes_on_the_results": {"notes": ["By Löwdin's projections in the DFT code, Au's d orbitals hold 8.96 electrons, and dxy + dx²−y² − (dxz + dyz)/2 − dz² is −0.38, with z along the axis of Vzz. These counts move charge from anions to cations, so they compare only between sites with like neighbours, and to about 0.03 electron. A positive imbalance makes Vzz more positive, but uneven p orbitals, which aren't counted, often outweigh it.", "The gradient at Au is less sure than the known error says. Those of linear gold(I) were 11 to 38% too small, and those of square-planar gold(III) up to 1.9 mm/s off, most of all where the measured one is near zero.", "Where the asymmetry is near 1, Vzz's sign and axis say little."]}, "run_times": {"this_property": ["r²SCAN single point with electric field gradients (12 atoms, 192 k-points): 16 s on 4 vCPUs (Intel Xeon).", "r²SCAN single point (12 atoms, 192 k-points): 47 s on 4 vCPUs (Intel Xeon).", "Together these used 4.2 vCPU-minutes."]}}